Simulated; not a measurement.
{"formula": "LaPdSi3", "space_group": "I4mm", "property": "plasma frequency and Fermi velocity", "method": {"name": "r²SCAN", "program": "The DFT code and BoltzTraP2 26.3.1", "known_error": "In our tests on 28 metals, its plasma frequencies missed the measured ones by 13% in the median and were mostly too high, most of all in the magnets Fe and FeSn, at 1.7 and 2.6 times the measured."}, "notes": ["BoltzTraP2 interpolated the bands from 210 irreducible k-points. The sums over the Fermi surface are at 300 K, without spin–orbit coupling. The plasma frequency is Drude's, unscreened. All electrons are taken to have one mean free path λ, which isn't calculated. Correlations that make electrons heavier are left out."], "structure": {"cell": {"a": 4.35, "c": 9.712}, "sites": [["La", "2a", 0, 0, 0], ["Pd", "2a", 0, 0, 0.3522], ["Si", "2a", 0, 0, 0.6046], ["Si", "4b", 0, 0.5, 0.2394]], "relaxed_in": "r²SCAN", "starting_structure": "a calculated one from the Open Quantum Materials Database"}, "values": {"plasma_frequency_eV": 4.7, "rms_fermi_velocity_1e5_m_per_s": 7.81, "resistivity_times_mean_free_path_1e-16_ohm_m2": 18.7, "lowest_plasma_frequency_eV": 2.53, "highest_plasma_frequency_eV": 5.47, "resistivity_times_mean_free_path_along_best_axis_1e-16_ohm_m2": 14.4, "resistivity_times_mean_free_path_along_worst_axis_1e-16_ohm_m2": 45.6}, "ground_state": {"method": "r²SCAN", "program": "dft", "energy_above_hull_meV_per_atom": 5, "magnetic_order": "none"}, "notes_on_the_results": {"notes": ["The plasma frequency is 5.47 eV in the ab plane and 2.53 along c, with a root mean square of 4.70. On their own k-mesh, these sums have 0.25 states per eV and atom at the Fermi level.", "The resistivity times λ is 14.4 × 10⁻¹⁶ Ω m² in the ab plane and 45.6 along c, with a harmonic mean of 18.7."]}, "run_times": {"this_property": ["r²SCAN single point with band energies, 3 runs (5 atoms, 512 k-points): from 12 s (bands at 89 k-points) to 26 s (bands at 320 k-points) on 4 vCPUs (AMD EPYC), summing to 60 s.", "BoltzTraP2, band interpolation and Boltzmann transport, 2 runs (5 atoms, 5 bands): 14 s (210 irreducible k-points) and 15 s (89 irreducible k-points) on 4 vCPUs (AMD EPYC).", "Together these used 5.9 vCPU-minutes."]}}